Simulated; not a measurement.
{"formula": "C16H14", "space_group": "P2_1", "property": "Bader charges", "method": {"name": "r²SCAN+rVV10, with Bader's analysis of the density", "program": "our DFT code", "known_error": "In our tests on over 100 crystals, our DFT code's and VASP's mean charges of an element differed by 0.01 e in the median, and by about 0.3 e at most, in perchlorates, where our DFT code's match a calculation with all the electrons."}, "notes": ["Sites are numbered by element in the order of the structure's list, and are given only where an element's atoms differ by 0.05 e or more.", "A Bader charge is not an oxidation state: in a salt it's usually smaller, and in an alloy it also counts how the atoms share the space.", "Our own script averages the atoms' charges, and gives any maximum of the density on a bond between two like atoms of a non-metal or metalloid to those atoms.", "The remaining notes are on the crystal's structure and ground state.", "In a crystal of molecules, the gap in r²SCAN+rVV10 was typically 35 to 45% narrower than by G₀W₀ in our tests."], "structure": {"cell": {"a": 8.606, "b": 5.566, "c": 12.041, "beta": 110.83}, "sites": [["C", "2a", 0.0236, 0.0016, 0.1658], ["C", "2a", 0.0658, 0.6925, 0.904], ["C", "2a", 0.0668, 0.309, 0.8128], ["C", "2a", 0.1501, 0.0266, 0.5566], ["C", "2a", 0.1829, 0.0245, 0.4515], ["C", "2a", 0.1974, 0.8331, 0.6344], ["C", "2a", 0.2075, 0.0021, 0.2141], ["C", "2a", 0.2381, 0.6905, 0.95], ["C", "2a", 0.2397, 0.3087, 0.8578], ["C", "2a", 0.2629, 0.8291, 0.4216], ["C", "2a", 0.2776, 0.6381, 0.6061], ["C", "2a", 0.2971, 0.8284, 0.3096], ["C", "2a", 0.2964, 0.1509, 0.1722], ["C", "2a", 0.3098, 0.6354, 0.5012], ["C", "2a", 0.3264, 0.5, 0.9263], ["C", "2a", 0.4098, 0.6807, 0.2923], ["H", "2a", 0.0009, 0.8464, 0.9214], ["H", "2a", 0.0006, 0.1581, 0.7601], ["H", "2a", 0.0863, 0.1795, 0.5764], ["H", "2a", 0.1454, 0.1768, 0.3918], ["H", "2a", 0.1701, 0.8303, 0.7156], ["H", "2a", 0.2388, 0.273, 0.0991], ["H", "2a", 0.3023, 0.8409, 1.004], ["H", "2a", 0.3063, 0.1585, 0.8384], ["H", "2a", 0.3131, 0.4847, 0.6651], ["H", "2a", 0.3695, 0.4793, 0.4804], ["H", "2a", 0.4308, 0.1535, 0.2114], ["H", "2a", 0.4285, 0.68, 0.208], ["H", "2a", 0.4611, 0.5016, 0.961], ["H", "2a", 0.4855, 0.5588, 0.3601]], "relaxed_in": "r²SCAN+rVV10", "starting_structure": "a measured one from the Crystallography Open Database"}, "values": {"mean_charges_e": {"C": -0.05, "H": 0.05}, "charges_of_unlike_sites_e": {"C1": -0.02, "C2": -0.05, "C3": -0.05, "C4": -0.04, "C5": -0.05, "C6": -0.05, "C7": -0.03, "C8": -0.05, "C9": -0.04, "C10": -0.03, "C11": -0.04, "C12": -0.03, "C13": -0.08, "C14": -0.05, "C15": -0.05, "C16": -0.07}, "mean_basin_volumes_Å3": {"C": 11.2, "H": 6.4}}, "ground_state": {"method": "r²SCAN+rVV10", "program": "our DFT code", "energy_above_hull_meV_per_atom": 179, "magnetic_order": "none"}, "notes_on_the_results": {"notes": ["The remaining notes are on the crystal's structure and ground state.", "Its volume ends 6% smaller than in the measured structure from which it began. The calculation leaves out thermal and zero-point expansion."]}, "run_times": {"this_property": ["Our DFT code, r²SCAN+rVV10 single point with Bader charges (60 atoms, 80 k-points): 33 s on 16 vCPUs (AMD EPYC)."]}}